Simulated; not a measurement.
{"formula": "Ag2ZnSiS4", "space_group": "Pmn2_1", "property": "relaxed structure and formation energy", "method": {"name": "r²SCAN", "program": "dft", "known_error": "On compounds other than oxides and halides in our tests, it missed measured formation enthalpies by 0.06 eV per atom and volumes by 1.6% on average. Its competing phases and elements may have used any of our builds. Put on one zero, their energies agreed within 0.13 meV per atom in nine of ten, but about one magnetic run in fifty ended in another state."}, "notes": ["A learned potential took the relaxation's first steps, and DFT finished it. No distortion of lower symmetry was looked for, except any that an order of spins or orbitals brings, so the crystal may be unstable against one.", "The hull is built from a list of measured and predicted phases of these elements, in the same method. Most of those were relaxed by a learned potential and then loosely by DFT, which in a few left the potential's cell as it was.", "In our tests the cohesive energies of 22 transition metals missed by 0.4 eV per atom on average, and a compound carries its elements' errors in proportion.", "A label such as S1 counts that element's sites, in the structure's order.", "The formation energy is relative to fcc Ag, hcp Zn, diamond Si and orthorhombic S₈.", "r²SCAN puts Cu's and Ag's filled d levels too high, so such a compound's gap is typically 0.6 to 1.1 eV too narrow, and can close."], "values": {"formation_energy_eV_per_atom": -0.601, "energy_above_hull_meV_per_atom": 14, "cohesive_energy_eV_per_atom": 3.56, "band_gap_eV": 1.85, "gap_is_direct": true, "least_direct_gap_eV": 1.85, "density_g_per_cm3": 4.37, "volume_Å3_per_atom": 20.77, "magnetic_order": "none", "dimensions_of_bonding": 3, "is_polar": true, "nearest_neighbours_Å": {"Si–S": 2.12, "Zn–S": 2.31, "Ag–S": 2.52}, "neighbours": {"Ag": "4 S at 2.52 to 2.59 Å [AgS₄ tetrahedron, angles 91 to 119°]", "Zn": "4 S (1 at 2.31, 1 at 2.36 and 2 at 2.37 Å) [ZnS₄ tetrahedron]", "Si": "4 S (1 at 2.12, 1 at 2.13 and 2 at 2.15 Å) [SiS₄ tetrahedron]", "S1": "1 Si at 2.12 Å, 1 Zn at 2.36 Å and 2 Ag at 2.56 Å", "S2": "1 Si at 2.13 Å, 1 Zn at 2.31 Å (Si–S–Zn 120°) and 2 Ag at 2.59 Å", "S3": "1 Si at 2.15 Å, 1 Zn at 2.37 Å and 2 Ag at 2.52 and 2.54 Å"}, "shortest_distances_of_other_pairs_Å": {"Ag–Ag": 3.51, "Zn–Si": 3.66, "Ag–Zn": 3.82, "Ag–Si": 3.85}, "lowest_mixture_of_other_formulas": [{"formula": "Ag10Si3S11", "space_group": "P-1", "share_of_atoms": 0.6, "formation_energy_eV_per_atom": -0.4, "structure_is_from": "the Materials Project"}, {"formula": "ZnS", "space_group": "F-43m", "share_of_atoms": 0.25, "formation_energy_eV_per_atom": -0.982, "structure_is_from": "the Materials Project"}, {"formula": "SiS2", "space_group": "Ibam", "share_of_atoms": 0.15, "formation_energy_eV_per_atom": -0.759, "structure_is_from": "the Materials Project"}], "energy_above_that_mixture_meV_per_atom": -2}, "measured": ["Measured on Ag2ZnSiS4 (monoclinic, Pc): band gap 3.28 eV (direct).", "Measured on Ag2ZnSiS4 (monoclinic, Pc): density 4.366 g/cm³ (calculated from X-ray cell).", "Measured on Ag2ZnSiS4 (Pc): optical gap 3.28 eV.", "Measured on Ag2S4SiZn (Pc): optical gap 3.28 eV (at an unstated temperature, by diffuse reflectance spectroscopy)."], "structure": {"cell": {"a": 7.321, "b": 7.045, "c": 6.444}, "sites": [["Ag", "4b", 0.2395, 0.1662, 0], ["Zn", "2a", 0, 0.3614, 0.4809], ["Si", "2a", 0, 0.6637, 0.9849], ["S", "2a", 0, 0.3909, 0.8452], ["S", "2a", 0, 0.6522, 0.3152], ["S", "4b", 0.2387, 0.8196, 0.8904]], "relaxed_in": "r²SCAN", "before_relaxation": {"source": "a calculated one from the Open Quantum Materials Database", "space_group": "Pmn2_1", "cell": {"a": 7.402, "b": 7.048, "c": 6.498}, "sites": [["Ag", "4b", 0.2447, 0.1676, 0], ["Zn", "2a", 0, 0.3605, 0.4799], ["Si", "2a", 0, 0.6618, 0.9819], ["S", "2a", 0, 0.3864, 0.8449], ["S", "2a", 0, 0.6521, 0.3121], ["S", "4b", 0.2376, 0.8196, 0.888]]}}, "notes_on_the_results": {"notes": ["Through its 4 S, Ag shares corners with 4 Ag (Ag–S–Ag 86 to 104°), 4 Zn and 4 Si. Through its 4 S, Zn shares corners with 8 Ag and 4 Si. Through its 4 S, Si shares corners with 8 Ag and 4 Zn.", "The crystal lies 14 meV per atom above another structure of this formula, one from the Materials Project in space group Pc. That structure has a formation energy of −0.615 eV per atom and 20.9 Å³ per atom, and is listed with 16 atoms in its primitive cell. On its own mesh of k-points, that structure's gap is 2.3 eV in r²SCAN. The Materials Project or the COD lists a sample in that space group.", "No moments survive from a start with parallel spins.", "The band gap is direct, at Γ."]}, "run_times": {"relaxation_and_ground_state": ["The learned potential PET-MAD, first guess at the structure, which DFT may not use (16 atoms): 16 s on 4 vCPUs (AMD EPYC).", "r²SCAN single point, 2 runs (16 atoms): 16 s (36 k-points, spin-polarised) and 22 s (120 k-points) on 4 vCPUs (AMD EPYC).", "r²SCAN relaxation (16 atoms, 36 k-points, 5 steps): 20 s on 4 vCPUs (AMD EPYC).", "r²SCAN single point with band energies (16 atoms, 36 k-points, bands at 55 k-points): 13 s on 16 vCPUs (AMD EPYC).", "r²SCAN single point with band energies (16 atoms, 36 k-points, bands at 4 k-points): 11 s on 4 vCPUs (AMD EPYC).", "Together these used 9.1 vCPU-minutes."]}}